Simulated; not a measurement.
{"formula": "Sr2PdIn2", "space_group": "C2/m", "property": "Bader charges", "method": {"name": "r²SCAN, with Bader's analysis of the density", "program": "our DFT code", "known_error": "In our tests on over 100 crystals, our DFT code's and VASP's mean charges of an element differed by 0.01 e in the median, and by about 0.3 e at most, in perchlorates, where our DFT code's match a calculation with all the electrons."}, "notes": ["Sites are numbered by element in the order of the structure's list, and are given only where an element's atoms differ by 0.05 e or more.", "A Bader charge is not an oxidation state: in a salt it's usually smaller, and in an alloy it also counts how the atoms share the space.", "Our own script averages the atoms' charges, and gives any maximum of the density on a bond between two like atoms of a non-metal or metalloid to those atoms.", "Electrons between the atoms, as in an electride, count as an atom's unless the density has a maximum there."], "values": {"mean_charges_e": {"Sr": 1.33, "Pd": -1.24, "In": -0.71}, "charges_of_unlike_sites_e": {"In1": -0.27, "In2": -1.14}, "mean_basin_volumes_Å3": {"Sr": 22.1, "Pd": 30.1, "In": 37.3}}, "structure": {"cell": {"a": 11.983, "b": 4.485, "c": 12.115, "beta": 113.84}, "sites": [["Sr", "4i", 0.0104, 0, 0.1646], ["Sr", "4i", 0.1918, 0, 0.6193], ["Pd", "4i", 0.3047, 0, 0.1741], ["In", "4i", 0.3138, 0, 0.9433], ["In", "4i", 0.4789, 0, 0.6163]], "relaxed_in": "r²SCAN", "starting_structure": "a calculated one from the Alexandria database"}, "ground_state": {"method": "r²SCAN", "program": "our DFT code", "energy_above_hull_meV_per_atom": 31, "magnetic_order": "none"}, "run_times": {"this_property": ["Our DFT code, r²SCAN single point with Bader charges (10 atoms, 400 k-points): 19 s on 16 vCPUs (AMD EPYC)."]}}